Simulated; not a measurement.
{"formula": "Y4RuPd", "space_group": "C2/c", "property": "electric field gradients and quadrupole couplings", "method": {"name": "r²SCAN", "program": "our DFT code", "known_error": "In our tests on 74 crystals, none a known magnet or with a U, 83 quadrupole couplings lay typically 10% from the measured ones, but small ones can be far off, and in four salts with nearly degenerate d orbitals Fe's Mössbauer splittings were mostly 1.6 to 3 times too large."}, "notes": ["The gradients are for atoms at rest. Vzz is the tensor's principal value of largest size. A coupling is the size of eQVzz/h, for the isotope's tabulated quadrupole moment Q (Stone, IAEA, INDC(NDS)-0833, 2021). A site's number counts its element's sites in the structure's order.", "The gradient at Pd is what is left of large parts that cancel. In our repeats of gradients over 0.3 × 10²¹ V/m² that passed our other checks, our DFT code's and VASP's sizes differed by over a quarter at 3 of 36 sites of Pd and 12 of 55 of Pt.", "The gradients are those of the magnetic state, whose order, uneven filling of the orbitals or slight distortion can give a site a gradient or an asymmetry that the structure's symmetry forbids. Where it makes a site's atoms differ, the largest is given. An NQR line leaves out the hyperfine field of that order, which would split it."], "caution": "Some of these results are doubtful; see the notes after them.", "values": {"sites": {"Y1": {"Vzz_1e21_V_per_m2": -5.8, "asymmetry": 0.96}, "Y2": {"Vzz_1e21_V_per_m2": -4.0, "asymmetry": 0.47}, "Ru": {"Vzz_1e21_V_per_m2": 14.3, "asymmetry": 0.62, "isotope": "101Ru", "quadrupole_coupling_size_MHz": 159, "highest_NQR_line_MHz": 44.8}, "Pd": {"Vzz_1e21_V_per_m2": -8.18, "asymmetry": 0.45, "Vzz_axis": "at 83° to its shortest bond (to Y)", "isotope": "105Pd", "quadrupole_coupling_size_MHz": 131, "highest_NQR_line_MHz": 37.8}}}, "structure": {"cell": {"a": 8.307, "b": 12.066, "c": 6.33, "beta": 103.98}, "sites": [["Y", "8f", 0.0977, 0.1741, 0.0315], ["Y", "8f", 0.1945, 0.4247, 0.4376], ["Ru", "4e", 0, 0.0016, 0.25], ["Pd", "4e", 0, 0.6275, 0.25]], "relaxed_in": "r²SCAN", "starting_structure": "a calculated one from the Alexandria database"}, "ground_state": {"method": "r²SCAN", "program": "our DFT code", "energy_above_hull_meV_per_atom": 31, "magnetic_order": "ferromagnetic", "kind_of_order_is_decided_in_this_method": false}, "notes_on_the_results": {"notes": ["By Löwdin's projections, Pd's d orbitals hold 9.31 electrons, and dxy + dx²−y² − (dxz + dyz)/2 − dz² is −0.01, with z along the axis of Vzz. These counts move charge from anions to cations, so they compare only between sites with like neighbours, and to about 0.03 electron. A positive imbalance makes Vzz more positive, but uneven p orbitals, which aren't counted, often outweigh it.", "At Y1, Y2 and Ru, a coarser mesh of k-points may change the gradient by up to a quarter, or by 0.04 × 10²¹ V/m² where it is small.", "Where the asymmetry is near 1, Vzz's sign and axis say little.", "The remaining notes are on the crystal's structure and ground state.", "The magnetic order is undecided, since the lowest states are too close to rank with confidence. DFT often gives a metal weak moments that the real one lacks, so this one's may not be real."]}, "run_times": {"this_property": ["Our DFT code, r²SCAN single point with electric field gradients, 2 runs (12 atoms, spin-polarised): 72 s (640 k-points) and 80 s (288 k-points) on 16 vCPUs.", "Our DFT code, r²SCAN single point (12 atoms, 288 k-points, spin-polarised): 97 s on 16 vCPUs (Intel Xeon).", "Together these used 66 vCPU-minutes."]}}